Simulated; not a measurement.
{"formula": "ThRu3B2", "space_group": "P6/mmm", "property": "orbital make-up of the electronic states", "method": {"name": "r²SCAN, with Löwdin's projections of the states", "program": "our DFT code", "known_error": "In our tests on 61 crystals, our DFT code and VASP agreed within 0.05 eV on a centre and 1 point on a share nine times in ten, but another choice of orbitals often changes a share by 10 to 60% of itself, and typically moves a centre by 0.1 eV, or by 0.3 for an early metal's d and 0.7 for a metal's p."}, "notes": ["Our DFT code projects the states on free atoms' orbitals, made orthogonal by Löwdin's method, and our own script averages over energy, so counts and shares are approximate.", "A shell's centre is the mean energy of the middle 80% of its filled states, over all its element's atoms, and its marks are the means around their 10% and 90% points. Its count includes its share of the bonds, so a formally empty shell has one too.", "Energies are from the Fermi level, and states are counted down to −12 eV, or −17 for Th 6d and B 2p. A shell may have gaps between its marks, so its centre is a mean and needn't be a level. Weight in a distant band can pull a mark far out, and the centre too.", "Densities of states are of both spins, and are converged to about 5%, except beside narrow peaks and in dips. Those at the Fermi level are averaged over about 0.1 eV, so beside a steep edge they take in its tail.", "The rest of the states lies in shells that aren't named, such as most elements' outer s, or in no orbital, as between the atoms. Most metals' empty p shells aren't projected on, so their neighbours' counts and shares take in part of that weight.", "The d shell of Th is wide enough to take in part of the neighbours' states, so its weight in the filled states and at the Fermi level can be too high.", "The f shell of Th is empty in the free atom, so its count is mixed in from other states, and its weight in the filled states and at the Fermi level depends much on the projection.", "These states are calculated without spin–orbit coupling, which would split Th 5f and Th 6d."], "structure": {"cell": {"a": 5.515, "c": 3.075}, "sites": [["Th", "1a", 0, 0, 0], ["Ru", "3g", 0.5, 0, 0.5], ["B", "2c", "1/3", "2/3", 0]], "relaxed_in": "r²SCAN", "starting_structure": "a measured one from the Crystallography Open Database"}, "values": {"filled_shells": {"Th 6d": {"electrons_per_atom": 2.5, "centre_eV": -2.87, "lower_mark_eV": -6.3, "upper_mark_eV": -0.8}, "Th 5f": {"electrons_per_atom": 0.7, "centre_eV": -1.66, "lower_mark_eV": -4.2, "upper_mark_eV": -0.3}, "Ru 4d": {"electrons_per_atom": 7.2, "centre_eV": -2.57, "lower_mark_eV": -5.6, "upper_mark_eV": -0.6}, "B 2p": {"electrons_per_atom": 2.3, "centre_eV": -3.74, "lower_mark_eV": -5.7, "upper_mark_eV": -1.2}}, "states_at_the_fermi_level_per_eV_per_atom": 0.64, "mean_states_per_eV_per_atom_in_ranges_from_the_fermi_level": {"−1.5 to 0 eV": 1.06, "−0.3 to 0 eV": 0.78, "0 to 0.3 eV": 0.51, "0 to 1.5 eV": 0.39}, "shares_at_the_fermi_level_percent": {"Ru 4d": 69, "Th 6d": 10, "B 2p": 9, "Th 5f": 6, "the rest": 5}, "states_at_the_fermi_level_per_eV_per_atom_of_its_element": {"Th 6d": 0.4, "Th 5f": 0.25, "Ru 4d": 0.89, "B 2p": 0.17}}, "ground_state": {"method": "r²SCAN", "program": "our DFT code", "energy_above_hull_meV_per_atom": 18, "magnetic_order": "none"}, "notes_on_the_results": {"notes": ["Within 1.5 eV of the Fermi level the density of states, per eV and atom and averaged over about 0.1 eV, is highest (1.47) at −1.20 eV. It stays above half of that from −2.03 to −0.03 eV, which reaches beyond those 1.5 eV. Within 1.5 eV of the Fermi level it is lowest (0.27) at +0.75 eV."]}, "run_times": {"this_property": ["Our DFT code, r²SCAN single point with density of states (6 atoms, 768 k-points, 4,116-point k-mesh for the density of states): 25 s on 4 vCPUs (AMD EPYC)."]}}